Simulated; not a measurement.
{"formula": "Y5Ir", "space_group": "C2/m", "property": "Bader charges", "method": {"name": "r²SCAN, with Bader's analysis of the density", "program": "our DFT code", "known_error": "In our tests on over 100 crystals, our DFT code's and VASP's mean charges of an element differed by 0.01 e in the median, and by about 0.3 e at most, in perchlorates, where our DFT code's match a calculation with all the electrons."}, "notes": ["Sites are numbered by element in the order of the structure's list, and are given only where an element's atoms differ by 0.05 e or more.", "A Bader charge is not an oxidation state: in a salt it's usually smaller, and in an alloy it also counts how the atoms share the space.", "Our own script averages the atoms' charges, and gives any maximum of the density on a bond between two like atoms of a non-metal or metalloid to those atoms.", "The values leave out spin–orbit coupling.", "The remaining notes are on the crystal's structure and ground state.", "r²SCAN can give a metal moments that are too large, or that the real one lacks, and can choose the wrong order."], "caution": "Some of these results are doubtful; see the notes after them.", "values": {"mean_charges_e": null}, "structure": {"cell": {"a": 12.282, "b": 3.627, "c": 8.502, "beta": 112.7}, "sites": [["Y", "2a", 0, 0, 0], ["Y", "4i", 0.3346, 0, 0.2141], ["Y", "4i", 0.3711, 0, 0.6219], ["Ir", "2c", 0, 0, 0.5]], "relaxed_in": "r²SCAN", "starting_structure": "a calculated one from the Alexandria database"}, "ground_state": {"method": "r²SCAN", "program": "our DFT code", "energy_above_hull_meV_per_atom": 98, "magnetic_order": "antiferromagnetic"}, "notes_on_the_results": {"notes": ["A run for this analysis departs from the ground state's: a moment differs by 0.77 μB. So one of the two isn't converged, or they are in different states. For that reason its figures, which follow, don't count as the crystal's values.", "Bader charges, in e, as each element's mean: Y +0.60 and Ir −3.00.", "Where an element's atoms differ, their charges by site are: Y1 +0.25, Y2 +0.75 and Y3 +0.63.", "The atoms' regions have mean volumes, in Å³, of: Y 27.3 and Ir 38.4."]}, "run_times": {"this_property": ["Our DFT code, r²SCAN single point with Bader charges (12 atoms, 270 k-points, spin-polarised): 22 min on 16 vCPUs (Intel Xeon)."]}}